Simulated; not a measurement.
{"formula": "Y5Co5Ga", "space_group": "Cmcm", "property": "Bader charges", "method": {"name": "r²SCAN, with Bader's analysis of the density", "program": "our DFT code", "known_error": "In our tests on over 100 crystals, our DFT code's and VASP's mean charges of an element differed by 0.01 e in the median, and by about 0.3 e at most, in perchlorates, where our DFT code's match a calculation with all the electrons."}, "notes": ["Sites are numbered by element in the order of the structure's list, and are given only where an element's atoms differ by 0.05 e or more.", "A Bader charge is not an oxidation state: in a salt it's usually smaller, and in an alloy it also counts how the atoms share the space.", "Our own script averages the atoms' charges, and gives any maximum of the density on a bond between two like atoms of a non-metal or metalloid to those atoms.", "Electrons between the atoms, as in an electride, count as an atom's unless the density has a maximum there.", "The remaining notes are on the crystal's structure and ground state.", "r²SCAN puts the magnetic metals Cr, Fe and Co too low in energy beside many of their compounds, so one that has been made can seem unstable, most of all where that element is among its competing phases.", "r²SCAN can give a metal moments that are too large, or that the real one lacks, and can choose the wrong order."], "structure": {"cell": {"a": 4.232, "b": 10.272, "c": 20.062}, "sites": [["Y", "4c", 0, 0.269, 0.25], ["Y", "8f", 0, -0.0168, 0.1547], ["Y", "8f", 0, 0.2734, 0.0662], ["Co", "4c", 0, 0.5744, 0.25], ["Co", "8f", 0, 0.3234, 0.6519], ["Co", "8f", 0, 0.4348, 0.5536], ["Ga", "4a", 0, 0, 0]], "relaxed_in": "r²SCAN", "starting_structure": "a measured one from the Crystallography Open Database"}, "values": {"mean_charges_e": {"Y": 1.47, "Co": -1.31, "Ga": -0.77}, "charges_of_unlike_sites_e": {"Co1": -1.5, "Co2": -1.53, "Co3": -1.0}, "mean_basin_volumes_Å3": {"Y": 17.3, "Co": 22.0, "Ga": 21.3}}, "ground_state": {"method": "r²SCAN", "program": "our DFT code", "energy_above_hull_meV_per_atom": 51, "magnetic_order": "antiferromagnetic"}, "run_times": {"this_property": ["Our DFT code, r²SCAN single point with Bader charges (44 atoms, 144 k-points, spin-polarised): 8.1 min on 16 vCPUs (AMD EPYC)."]}}